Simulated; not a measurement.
{"step": "CH3CH(C)CH3* → CH3C(C)CH3* + H*", "face": "γ-TiAl(110)", "about": "Part of a network of reactions for the thermal atomic layer deposition of TiAl on itself. The slab was cut from the crystal at rev-vdW-DF2's lattice (a = 2.808, c = 4.064 Å), and is 8.4 Å thick, with its lowest 57% of atoms held and Al outermost. Its indices are those of the usual four-atom cell, whose a is √2 times that one. In rev-vdW-DF2 it had the lowest surface energy, by only 1 to 3%, of 8 endings of 5 low-index faces that aren't polar, each in its smallest cell, at chemical potentials midway between those of the film's equilibria with its two neighbouring solids. In rev-vdW-DF2's tests of this slab with Cl, CO and an adatom, a finer k-mesh than the energies' moved an energy of adsorption by up to 0.02 eV (1.3%), a wider cell (where the site was the same) by 0.02 eV (1.4%), and more held layers by 0.09 eV (6.0%), where the percentages are of those energies' mean size. The film is taken to be this form of the crystal, though it may grow in another, or be amorphous. The clean slab has no moment in rev-vdW-DF2, but r²SCAN+rVV10 has a magnetic state that is 5 meV an atom lower, which isn't used.", "method": "Plane-wave PAW DFT in our DFT code. rev-vdW-DF2 made the structures and vibrations, from starts that learned potentials proposed, and r²SCAN+rVV10, optB88-vdW and RPBE are single points on those structures. optB88-vdW is close kin to rev-vdW-DF2, so their agreement shows little, and RPBE has no dispersion, so it binds large fragments too weakly. A star marks what is adsorbed. Each fragment is alone in its cell on a clean face, where a film that grows is crowded and rough. Energies are electronic, with no zero-point energy unless they say so. The slab is Al48Ti36, with its lowest 48 atoms held, in a cell of 1.37 nm² by 25 Å, with a dipole correction. Its k-mesh is 2×2 shifted for structures and 3×3 for energies, which are extrapolated from a Gaussian smearing of 0.2 eV. Each energy had a search for lower electronic states. rev-vdW-DF2's also tested for a magnet, and the other methods have spin only where it found one. Wavenumbers are with the slab held still, so by the reduced mass the stretch of a bond to one of its atoms is too low, by up to about half where that atom is much the lighter. Reactants and products are each at their lowest found, and apart, from runs that aren't among those timed here. Atoms count as bonded within 1.22 times the sum of their covalent radii plus 0.1 Å, and hollows of different stacking aren't told apart.", "search": "The learned potential PET-MAD began 18 scans and 40 guesses with the bonds half made, and refined the lowest, which it also tried at 24 other places. Another learned potential climbed from 32 copies of the lowest tops. DFT tried 1 of the lowest paths, and a lower one may exist. Moves between sites and conformers are taken to be faster than the step. One calculator jumped between all these structures, which is the likely cause of any warning on its trajectory's energy.", "known_errors": ["Against 15 barriers of small molecules on Ru, Rh, Ir and NiAl, derived from measurements (three are those of functionals that match molecular beams, one of them RPBE), the mean absolute error was 0.41 eV (46% of the mean size) in rev-vdW-DF2, 0.50 (55%) in r²SCAN+rVV10, 0.35 (39%) in optB88-vdW and 0.16 (18%) in RPBE. On average rev-vdW-DF2 put the 7 from the gas 0.56 eV (77%) too low, the 5 splittings on the surface 0.29 eV (31%) too low and the 3 recombinations 0.28 eV (22%) too high. In rev-vdW-DF2, 29 differences between them of over 0.2 eV (0.87 on average) were 58% off, and 86% had the right sign. So rev-vdW-DF2 missed our pass mark (0.2 eV and 25%, with differences under 50% off and 85% right in sign). RPBE met it. Trends between faces are barely tested. No measured case had a halogen, a precursor or a large ligand, or was on Mo or a silicide.", "A random 162 steps were searched again on PET-MAD alone, about three times as hard and from another seed. In rev-vdW-DF2 its top was over 0.1 eV lower (about 14% of a typical barrier) in 24, and that much higher in 11. Only 10 of the lower ones were converged saddles that lead to the products, and those were at most 0.5 eV lower.", "As a test of the program alone, VASP made r²SCAN+rVV10 single points on the same structures for 1099 steps of smaller fragments without spin. Its barriers differed from our DFT code's by a mean 0.004 eV (0.6% of their mean size), and by at most 0.03."], "outcome": "The top is a saddle that was converged on DFT's forces, with a negative curvature along its mode. DFT relaxations from its two sides gave the structures before and after it. Those could stop at 0.05 eV/Å, so either may be a shelf and no true minimum.", "top_above_the_reactants_eV": {"rev-vdW-DF2": 0.87, "r²SCAN+rVV10": 0.95, "optB88-vdW": 0.84, "RPBE": 0.92, "range": "0.11 eV, 12% of their mean size (0.11 eV without RPBE)"}, "reaction_energy_eV": {"rev-vdW-DF2": -0.03, "r²SCAN+rVV10": 0.02, "optB88-vdW": -0.03, "RPBE": 0.08, "range": "0.11 eV, of values near zero (0.05 eV without RPBE)", "signs": "too near zero to tell"}, "rates": {"about": "By transition-state theory, at kT/h over the highest in free energy of the top and the two sides, with no tunnelling, diffusion or count of equivalent paths. Where two fragments meet, a constant is per site, and is to be multiplied by both coverages. The adsorbate's atoms vibrate harmonically on a rigid slab, with imaginary modes and those under 50 cm⁻¹ raised to that, which understates the entropy of what is loosely bound.", "°C": [200, 300, 400], "forward": {"rev-vdW-DF2_zero_point_change_to_the_top_eV": -0.17, "rev-vdW-DF2_prefactor_over_the_top_at_300_°C_per_s": "1.1e+13", "log10_rate_constant_per_s": {"rev-vdW-DF2": [5.4, 6.8, 7.8], "r²SCAN+rVV10": [4.5, 6.1, 7.2], "optB88-vdW": [5.7, 7.1, 8.0], "RPBE": [4.8, 6.4, 7.4], "range": [1.2, 1.0, 0.8], "range_without_RPBE": [1.2, 1.0, 0.8]}}, "backward": {"rev-vdW-DF2_zero_point_change_to_the_top_eV": -0.01, "rev-vdW-DF2_prefactor_over_the_top_at_300_°C_per_s": "8.2e+12", "log10_rate_constant_per_s": {"rev-vdW-DF2": [3.4, 5.1, 6.3], "r²SCAN+rVV10": [3.0, 4.8, 6.0], "optB88-vdW": [3.7, 5.4, 6.5], "RPBE": [4.0, 5.6, 6.7], "range": [1.0, 0.8, 0.7], "range_without_RPBE": [0.7, 0.6, 0.5]}}}, "in_rev-vdW-DF2": {"apart": {"CH3CH(C)CH3*": "C to 2 Al and 2 Ti", "CH3C(C)CH3*": "C to 2 Al and 2 Ti; C to 1 Al", "H*": "H to 1 Al and 2 Ti"}, "along_the_path": {"before": {"eV_against_the_top_on_the_structures_mesh": -0.87, "parting_C2–H3_Å": 1.13, "bonded": "C to 2 Al and 2 Ti"}, "top": {"eV_against_the_top_on_the_structures_mesh": 0.0, "parting_C2–H3_Å": 1.97, "bonded": "C to 2 Al and 2 Ti; C to 1 Al; H to 1 Al"}, "after": {"eV_against_the_top_on_the_structures_mesh": -0.19, "parting_C2–H3_Å": 2.93, "bonded": "C to 2 Al and 2 Ti; C to 1 Al; H to 1 Al"}}, "at_the_top": {"bonds_to_the_slab_Å": {"C1–Al(s)": [2.09, 2.15], "C1–Ti(s)": [2.17, 2.17], "C2–Al(s)": [2.52], "H3–Al(s)": [1.65]}, "own_bonds_Å": {"C1–C2": 1.43, "C2–C4": 1.51, "C2–C8": 1.51}, "bader_charge_e": -2.12, "bader_charges_e": {"C1": -1.6, "C2": -0.03, "C4": 0.01, "C8": 0.01}, "work_function_eV": {"clean": 4.29, "with_it": 3.99}, "d_band_centre_of_the_bonded_atoms_when_clean_eV": 1.13, "largest_move_of_a_slab_atom_Å": 0.33, "wavenumbers_cm-1": "467i 90 125 128 161 172 191 241 415 443 455 533 590 821 883 946 1018 1032 1168 1272 1331 1345 1399 1406 1424 1426 1626 2895 2899 2968 2969 3015 3018", "structure_Å": "C1 0.00 0.00 0.44; C2 -0.15 0.00 1.86; H3 -2.12 0.00 1.97; C4 -0.01 1.26 2.68; H5 -0.57 1.20 3.62; H6 -0.32 2.15 2.11; H7 1.06 1.40 2.93; C8 -0.01 -1.26 2.67; H9 1.06 -1.41 2.92; H10 -0.34 -2.15 2.11; H11 -0.56 -1.19 3.62; Ti(s) -0.09 1.38 -1.24; Ti(s) -0.09 -1.37 -1.24; Al(s) 2.05 0.00 0.05; Al(s) -2.14 0.01 0.32"}}, "run_times": ["a search for a fragment's poses with the learned potential PET-MAD (95 atoms): 583 s on 16 vCPUs (Intel Xeon).", "a search for a step's saddles with the learned potential PET-MAD (95 atoms): 1,632 s on 16 vCPUs (Intel Xeon).", "rev-vdW-DF2 search for a saddle and its ends in our DFT code, with the learned potential PET-MAD choosing the steps (95 atoms): 329 s on 16 vCPUs (AMD EPYC).", "rev-vdW-DF2 relaxation of a slab in our DFT code (84 atoms): 24 s on 16 vCPUs (AMD EPYC).", "rev-vdW-DF2 single point on a slab in our DFT code, with a search for lower electronic states, 3 runs (84 to 95 atoms): 22 to 394 s each on 16 vCPUs (AMD EPYC).", "r²SCAN+rVV10 single point on a slab in our DFT code, with a search for lower electronic states, 2 runs (84 to 95 atoms): 85 to 400 s each on 16 vCPUs (AMD EPYC, Intel Xeon).", "optB88-vdW single point on a slab in our DFT code, with a search for lower electronic states, 2 runs (84 to 95 atoms): 35 to 46 s each on 16 vCPUs (AMD EPYC).", "RPBE single point on a slab in our DFT code, with a search for lower electronic states, 2 runs (84 to 95 atoms): 26 to 124 s each on 16 vCPUs (AMD EPYC, Intel Xeon).", "searches for saddles and their ends with a learned potential, and not DFT (95 atoms): 20 s on one shared H100.", "rev-vdW-DF2 force constants of an adsorbate by finite differences in our DFT code, 2 runs (95 atoms): 370 to 590 s each on 16 vCPUs (AMD EPYC)."]}